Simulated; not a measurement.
{"formula": "Au2GeBi", "space_group": "R3m", "property": "electric field gradients and quadrupole couplings", "method": {"name": "r²SCAN", "program": "dft", "known_error": "These runs use's own PAW data, which differ from the ground state's."}, "notes": ["Spin–orbit coupling is left out, which can move the gradients at and beside Au and Bi. In our tests it moved some heavy elements' by next to nothing, and Bi's in Bi₂Se₃ by over half."], "caution": "Some of these results are doubtful; see the notes after them.", "values": {"sites": {"Au1": {"Vzz_1e21_V_per_m2": 5.35, "asymmetry": 0.0, "isotope": "197Au", "quadrupole_coupling_size_MHz": 70.8, "highest_NQR_line_MHz": 35.4}, "Au2": {"Vzz_1e21_V_per_m2": 3.03, "asymmetry": 0.0, "isotope": "197Au", "quadrupole_coupling_size_MHz": 40.1, "highest_NQR_line_MHz": 20.0}, "Ge": {"Vzz_1e21_V_per_m2": 5.29, "asymmetry": 0.0, "isotope": "73Ge", "quadrupole_coupling_size_MHz": 25.1, "highest_NQR_line_MHz": 4.18}, "Bi": {"Vzz_1e21_V_per_m2": -2.14, "asymmetry": 0.0, "Vzz_axis": "along c (towards a neighbouring Ge)", "isotope": "209Bi", "quadrupole_coupling_size_MHz": 21.9, "highest_NQR_line_MHz": 3.65}}}, "structure": {"cell": {"a": 4.078, "c": 18.869}, "sites": [["Au", "3a", 0, 0, 0], ["Au", "3a", 0, 0, 0.1989], ["Ge", "3a", 0, 0, 0.5982], ["Bi", "3a", 0, 0, 0.7679]], "relaxed_in": "r²SCAN", "starting_structure": "a calculated one from the Alexandria database"}, "ground_state": {"method": "r²SCAN", "program": "dft", "energy_above_hull_meV_per_atom": 140, "magnetic_order": "none"}, "notes_on_the_results": {"notes": ["The gradients are for atoms at rest. Vzz is the tensor's principal value of largest size. A coupling is the size of eQVzz/h, for the isotope's tabulated quadrupole moment Q (Stone, IAEA, INDC(NDS)-0833, 2021, and for Bi arXiv:2503.19488). A site's number counts its element's sites in the structure's order.", "By Löwdin's projections in the DFT code, Bi's p orbital along the axis of Vzz holds 1.02 electrons, and the two across it 1.06 each on average. These counts move charge from anions to cations, so they compare only between sites with like neighbours, and to about 0.03 electron. In our tests an imbalance of under 0.2 electron followed the gradient poorly.", "The gradient at Au1 and Au2 is less sure than the known error says. Those of linear gold(I) were 11 to 38% too small, and those of square-planar gold(III) up to 1.9 mm/s off, most of all where the measured one is near zero.", "At Au1, Au2 and Ge, a coarser mesh of k-points may change the gradient by up to a quarter, or by 0.04 × 10²¹ V/m² where it is small."]}, "run_times": {"this_property": ["r²SCAN single point with electric field gradients (4 atoms, 12,544 k-points): 80 s on 4 vCPUs (Intel Xeon).", "r²SCAN single point with electric field gradients on a coarser k-mesh as a check (4 atoms, 5,324 k-points): 92 s on 4 vCPUs (Intel Xeon).", "r²SCAN single point (4 atoms, 2,560 k-points): 65 s on 4 vCPUs (Intel Xeon).", "Together these used 16 vCPU-minutes."]}}